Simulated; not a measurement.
{"formula": "Be2C", "space_group": "Fm-3m", "property": "point defect", "of": {"defect": "Al on C's site"}, "method": {"name": "r²SCAN supercell at one k-point, searched from several starting structures in PBEsol, corrected for its size, and set against HSE06's band edges", "program": "VASP 6.6.1, with our DFT code for the band edges and the permittivity, and pydefect 0.10.1 for the correction", "known_error": "Twenty-four acceptors' levels were 0.26 eV from measured ones on average, and mostly too deep; formation energies were 0.5 eV off for Schottky and Frenkel pairs, nearly all in halides, and a like calculation of neutral oxygen vacancies was 0.8 eV off."}, "notes": ["Aligned by the mean electrostatic potential, HSE06's valence-band top lies 0.45 eV below r²SCAN's, and its conduction-band bottom 0.06 eV below r²SCAN's, whose gap is 1.52 eV with the supercell's settings. Unless it is said below, a deep level stays put while those edges move, so its depth changes by that edge's shift.", "The remaining notes are on the crystal's structure and ground state.", "The gap in r²SCAN is typically 20 to 30% too narrow, by our tests."], "caution": "Some of these results are doubtful; see the notes after them.", "values": {"host_band_gap_eV": 1.91, "stable_charges": [3, 2, 1, 0, -1], "further_charges_may_be_stable": true, "transition_levels": [{"charges": "+3/+2", "above_valence_band_eV": 0.07, "below_conduction_band_eV": 1.84}, {"charges": "+2/+1", "above_valence_band_eV": 0.49, "below_conduction_band_eV": 1.42}, {"charges": "+1/0", "above_valence_band_eV": 0.97, "below_conduction_band_eV": 0.94}, {"charges": "0/-1", "above_valence_band_eV": 1.41, "below_conduction_band_eV": 0.5}], "formation_energy_with_fermi_level_at_valence_band_top_eV": {"+3": 7.32, "+2": 7.39, "+1": 7.88, "0": 8.86, "-1": 10.27}, "formation_energy_with_fermi_level_in_mid_gap_eV": 8.84, "growth_for_these_energies": {"favours_the_defect": "most", "chemical_potentials_from_elements_at_0_K_eV": {"Al": 0.0, "C": -0.87}, "in_equilibrium_with": ["elemental Al", "elemental Be"]}, "unpaired_electrons": {"+3": 0, "+2": 1, "+1": 0, "0": 1, "-1": 0}, "capture_of_a_carrier": {"charge_before": -1, "captures": "hole", "zero_phonon_line_eV": 1.41, "relaxation_energy_eV": 0.44, "mean_phonon_energy_meV": 87, "huang_rhys_factor": 5.1, "classical_barrier_to_nonradiative_capture_eV": 0.53, "emission_peak_if_radiative_eV": 0.97, "emission_width_at_300_K_eV": 0.48}}, "structure": {"cell": {"a": 4.321}, "sites": [["Be", "8c", 0.25, 0.25, 0.25], ["C", "4a", 0, 0, 0]], "relaxed_in": "r²SCAN", "starting_structure": "a measured one from the Crystallography Open Database"}, "ground_state": {"method": "r²SCAN", "program": "our DFT code", "energy_above_hull_meV_per_atom": 0, "magnetic_order": "none"}, "notes_on_the_results": {"notes": ["Charges from +3 to −1 were calculated, in a supercell of 108 atoms whose images lie 9.7 Å apart. There, at one mean-value k-point, away from Γ, VASP relaxed 13 defect structures with PBEsol, and then, with r²SCAN, the best at each charge that the defect held. A relaxation stops, often at its first step in the second functional, once it is predicted to gain under 4 meV more in the first or 8 meV in the second, and that gain is counted. One that runs out of steps may have up to 50 meV left. The size correction (after Kumagai and Oba) uses a static permittivity of 14.5.", "At a charge of −1, it has 8 Be at 2.04 Å, where C had 8 Be at 1.87 Å. At a charge of 0, with one unpaired electron and 34% of the atoms' spin on one Al and two Be, it has 8 Be at 2.06 to 2.10 Å, where C had 8 Be at 1.87 Å. At a charge of +1, it has 8 Be at 2.06 to 2.14 Å, where C had 8 Be at 1.87 Å. At a charge of +2, with one unpaired electron and 40% of the atoms' spin on one Al and two Be, it has 8 Be at 2.10 to 2.18 Å, where C had 8 Be at 1.87 Å. At a charge of +3, it has 8 Be at 2.12 to 2.20 Å, where C had 8 Be at 1.87 Å.", "At a charge of −1 the defect can capture a hole from the valence-band top, which frees 1.41 eV. The atoms then move, by 0.6 amu^½ Å in mass-weighted distance, and give 0.44 eV to phonons, so the emission peaks at 0.97 eV. Of that relaxation, 0.17 eV is the correction for the cell's size, mostly for the ions' polarisation beyond it. The motion and its forces are only those within the cell. By the forces that set off that motion, the phonons' mean energy is 87 meV, and so the Huang–Rhys factor is 5.1. That makes the band 0.46 eV wide at half its height in the cold, and 0.48 eV at 300 K. The two states' parabolas cross 0.53 eV up, which is the classical barrier to capture without light. Any error in HSE06's gap passes into these energies. Stiff modes rule the phonons' mean energy, so the Huang–Rhys factor is a lower bound. In our tests in GaN, this method's emission peaks were 0.15 to 0.9 eV too low.", "That near the valence-band top, and at so high a charge, (+3/+2) may not lie in the gap at all, given the error of the correction for the cell's size.", "The level (+3/+2) lies inside r²SCAN's own valence band, and would leave the gap if it moved with that edge to HSE06's. No charge more positive than +3 was calculated, though it may reach one, so a level may be missing, and the formation energy too high. Only the nearest neighbours are listed, so longer bonds may be left out."]}, "run_times": {"this_property": ["Our DFT code, r²SCAN single point (3 atoms, 432 k-points): 4 s on 4 vCPUs (AMD EPYC).", "Our DFT code, HSE06 single point with band energies (3 atoms, 432 k-points, bands at 1 k-point): 5 s on 16 vCPUs (AMD EPYC).", "Our DFT code, r²SCAN single point with band energies (3 atoms, 10×10×10 k-mesh, bands at 4 k-points): 4 s on 4 vCPUs (AMD EPYC).", "Our DFT code, r²SCAN DFPT Γ-point phonons, permittivity and Born charges with their ground state (3 atoms, 432 k-points, further k-points of its own for the field's response): 6 s on 4 vCPUs (AMD EPYC).", "pydefect, finite-size charge corrections, 16 runs: 2 s each on 4 vCPUs, summing to 32 s.", "Its runs, timed or not, include those on the perfect crystal, and any on an element, but not those behind its hull of competing phases."]}}